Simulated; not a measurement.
{"formula": "Mg3MnO4", "space_group": "Pmmm", "property": "magnetic ground state among collinear orders", "method": {"name": "r²SCAN+U (U = 1.7 eV on Mn)", "program": "dft", "known_error": "On oxides and halides with a U in our tests, it told rightly whether a magnet has a net moment or is an antiferromagnet in 158 of 184, missed measured ordered moments by 0.3 μB on average, and gave an order to 10 of 11 that really have none. Its competing phases and elements may have used any of our builds. Put on one zero, their energies agreed within 0.13 meV per atom in nine of ten, but about one magnetic run in fifty ended in another state."}, "notes": ["The moments are spins alone, and a site's is that within a sphere whose radius is about 0.4 of its atom's shortest bond.", "In our tests on oxides of divalent Mn or Ni, the gap in r²SCAN with a U was mostly too narrow, by up to 1.8 eV."], "caution": "Some of these results are doubtful; see the notes after them.", "values": {"magnetic_order": "antiferromagnetic", "kind_of_order_is_decided_in_this_method": true, "net_moment_μB_per_formula_unit": 0.0, "site_moments_μB": {"Mn": [4.17, -4.17]}, "list_of_orders": [{"order": "the ground state's order (spins opposed in all of the Mn–Mn pairs at 3.02 Å, all at 4.27 Å, none at 6.04 Å and all at 6.06 Å)", "energy_meV_per_magnetic_atom": -48}, {"order": "spins opposed in all of the Mn–Mn pairs at 3.02 Å, all at 4.27 Å, none at 6.04 Å and none at 6.06 Å", "energy_meV_per_magnetic_atom": -48}, {"order": "spins opposed in half of the Mn–Mn pairs at 3.02 Å, all at 4.27 Å, all at 6.04 Å and all at 6.06 Å", "energy_meV_per_magnetic_atom": -36}, {"order": "spins opposed in all of the Mn–Mn pairs at 3.02 Å, none at 4.27 Å, none at 6.04 Å and all at 6.06 Å", "energy_meV_per_magnetic_atom": -25}, {"order": "parallel spins", "energy_meV_per_magnetic_atom": 0}]}, "structure": {"cell": {"a": 3.011, "b": 4.275, "c": 6.062}, "sites": [["Mg", "1a", 0, 0, 0], ["Mg", "2t", 0.5, 0.5, 0.2457], ["Mn", "1c", 0, 0, 0.5], ["O", "1e", 0, 0.5, 0], ["O", "1g", 0, 0.5, 0.5], ["O", "2s", 0.5, 0, 0.2368]], "relaxed_in": "r²SCAN+U (U = 1.7 eV on Mn)", "starting_structure": "a calculated one from the Open Quantum Materials Database"}, "ground_state": {"method": "r²SCAN+U", "program": "dft", "energy_above_hull_meV_per_atom": 21}, "notes_on_the_results": {"notes": ["By their coarse meshes of k-points, the list's energies can be several meV off.", "Spins are opposed in all of the Mn–Mn pairs at 3.01 Å and in all at 4.27 Å. The spins form alternating (111) layers, 2.3 Å apart. The pairs that O bridges at over 140° are Mn–O–Mn at 4.27 Å (180°), all opposed.", "This is the lowest state found from nine collinear starts. The list's distances and energies, per Mn, are from rougher runs with fewer k-points, on the structure relaxed from parallel spins. With the two compared states relaxed and with the full k-points, this state lies 49 meV per Mn below parallel spins. The list leaves out further states, from −24 up."]}}